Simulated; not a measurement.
{"formula": "Na2CuSi4O10", "space_group": "P-1", "property": "band gap and magnetic moments under pressure", "method": {"name": "r²SCAN, from cells of slightly less and more volume with the shape and atoms relaxed, at 0 K", "program": "dft", "known_error": "In our tests of r²SCAN on nine mostly stiff crystals without moments, the gap's dE/d ln V was on average 1.0 eV from the measured one and its dE/dP 7 meV per GPa, though a soft crystal's error per GPa can be many times that, and those tests say nothing of a magnet's slopes."}, "notes": ["The remaining notes are on the crystal's structure and ground state.", "r²SCAN can choose the wrong magnetic order, or give one to a crystal that really has none."], "caution": "Some of these results are doubtful; see the notes after them.", "values": {"gap_slope_with_pressure_meV_per_GPa": 8.6, "gap_slope_with_log_volume_eV": -0.41, "least_direct_gap_slope_with_log_volume_eV": -0.2, "log_moment_slope_with_log_volume": 0.01, "hydrostatic_bulk_modulus_GPa": 47.5}, "structure": {"cell": {"a": 6.934, "b": 7.603, "c": 9.723, "alpha": 105.57, "beta": 98.66, "gamma": 115.01}, "sites": [["Na", "2i", 0.187, 0.2758, 0.0243], ["Na", "2i", 0.1854, 0.6421, 0.4207], ["Cu", "2i", 0.3115, 0.3566, 0.5731], ["Si", "2i", 0.0647, 0.8718, 0.7512], ["Si", "2i", 0.2751, 0.6447, 0.8524], ["Si", "2i", 0.354, 0.1057, 0.2648], ["Si", "2i", 0.4557, 0.7476, 0.1908], ["O", "2i", 0.0346, 0.2757, 0.4197], ["O", "2i", 0.1007, 0.0512, 0.1804], ["O", "2i", 0.1103, 0.75, 0.8588], ["O", "2i", 0.165, 0.4318, 0.7144], ["O", "2i", 0.2911, 0.0931, 0.7981], ["O", "2i", 0.3202, 0.6121, 0.0115], ["O", "2i", 0.3411, 0.8846, 0.2611], ["O", "2i", 0.433, 0.5815, 0.2658], ["O", "2i", 0.458, 0.2749, 0.4299], ["O", "2i", 0.4866, 0.1782, 0.1478]], "relaxed_in": "r²SCAN", "starting_structure": "a measured one from the Crystallography Open Database"}, "ground_state": {"method": "r²SCAN", "program": "dft", "energy_above_hull_meV_per_atom": 7, "band_gap_eV": 2.14, "magnetic_order": "antiferromagnetic", "kind_of_order_is_decided_in_this_method": false}, "notes_on_the_results": {"notes": ["With 2% less and more volume (steps of 0.02 in ln V), and the shape and atoms relaxed, in the same magnetic order, the pressure changes by +1.01 and −0.88 GPa, which is a bulk modulus of 47.5 GPa. Each 1% of volume changes a by 0.14%, b by 0.54% and c by 0.33%, and the angles too.", "The r²SCAN gap changes by +8 meV when squeezed and by −9 meV when stretched, so dE/d ln V is −0.41 eV and dE/dP is 8.6 meV per GPa.", "The least direct gap changes by +3 meV when squeezed and by −5 meV when stretched, so its dE/d ln V is −0.20 eV and its dE/dP is 4.2 meV per GPa.", "The integral of the spin density's size, which is 0.07 μB per atom, changes by −0.01% when squeezed and by +0.02% when stretched, so d ln m/d ln V is 0.01.", "A slope of under 1 eV in the volume is within the method's error, so even its sign is unsure.", "The remaining notes are on the crystal's structure and ground state.", "The magnetic order is undecided, since the lowest states are too close to rank with confidence.", "The gap depends on the order: in r²SCAN and on the same k-points, another state, with a net moment of 1.0 μB per formula unit, has a gap that is 0.06 eV narrower.", "Without a U, the gap in r²SCAN of a compound with moments on an open d shell can be several times too narrow."]}, "run_times": {"this_property": ["r²SCAN relaxation in a fixed cell, 9 runs (34 atoms, 100 k-points, spin-polarised): from 1.9 min (3 steps) to 4.1 min (7 steps) on 16 vCPUs (AMD EPYC), summing to 28 min.", "r²SCAN single point with band energies, 3 runs (34 atoms, 100 k-points, bands at 78 k-points, spin-polarised): 93 s to 2.0 min each on 16 vCPUs (AMD EPYC), summing to 5.2 min.", "Together these used 9.0 vCPU-hours."]}}